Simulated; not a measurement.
{"series": "Core levels of the products of the adsorption of the compounds MMe3 on fluorinated wurtzite ZnO(10-10), with 11.9 F per nm²", "what_changes": "the central atom M", "about": "These values are gathered from the members' own records, and the series may have further members that aren't given here. A pair of members is compared in the methods that have both. The methods disagree on it if two put it in opposite orders, each by more than any stated margin, and it's otherwise too close to tell if one is within that margin. Signs are counted likewise. A percentage is null where the mean size is within the margin. Agreement between methods doesn't show that they're right.", "quantities": [{"quantity": "shift of the named atom's line from the free molecule's, in eV", "methods_and_checks": ["Plane-wave PAW DFT in VASP 6.6.1, as the difference of total energies with and without a core hole, corrected on a surface for the hole's periodic images. Each functional takes the same structure, which r²SCAN+rVV10 in our DFT code relaxed, mostly from a learned potential's proposal. Each element's binding energies are tied to one measured line, so the functionals' agreement on their size shows little, and it's their changes between members that test them. The runs have a frozen core, and on our test molecules r²SCAN's 2p shifts of Al, Si, P and S were on average 6 to 7% larger than all-electron PySCF's, by up to 0.6 eV, and some metals' were off by as large a share or more. A small shift whose initial- and final-state parts nearly cancel can be off by a larger one. A member with unlike atoms of an element gives the sort that its note names. Unless the quantity names an element, that atom can be of another element from one member to the next, as the one that binds comes first. Outside metals each face has its own zero, its vacuum level, so a change of binding energy between faces includes that of their potentials, and spectra wouldn't show it as it stands. Members can differ in their site and coverage, and their own records have the known errors."], "members": [{"member": "GaMe3", "note": "2p3/2 of Ga in C2H6Ga, bonded to 2 C, and to F and O of the surface; counted from free GaMe3's Ga bonded to 3 C; its sort is unchecked against measurements", "r²SCAN": 0.4, "HSE06": 0.53, "PBEsol": 0.24}, {"member": "InMe3", "note": "3d5/2 of In in C2H6In, bonded to 2 C, and to O and F of the surface; counted from free InMe3's In bonded to 3 C; its sort is unchecked against measurements", "r²SCAN": 0.82, "HSE06": 0.93, "PBEsol": 0.62}], "agreement": {"margin": 0.1, "all methods": {"on_each_member's_sign": {"agree": 2, "disagree": 0}, "on_each_pair's_order": {"agree": 1, "disagree": 0}}, "HSE06 against r²SCAN": {"on_each_member's_sign": {"agree": 2, "disagree": 0}, "on_each_pair's_order": {"agree": 1, "disagree": 0}, "mean_difference": 0.12, "mean_absolute_difference_as_percent_of_the_mean_size": 19.7, "mean_absolute_difference_in_changes_between_members_as_percent_of_their_mean_size": 4.8}, "PBEsol against r²SCAN": {"on_each_member's_sign": {"agree": 2, "disagree": 0}, "on_each_pair's_order": {"agree": 1, "disagree": 0}, "mean_difference": -0.18, "mean_absolute_difference_as_percent_of_the_mean_size": 29.5, "mean_absolute_difference_in_changes_between_members_as_percent_of_their_mean_size": 9.5}}}, {"quantity": "C 1s binding energy from the clean face's vacuum level, in eV", "methods_and_checks": ["Plane-wave PAW DFT in VASP 6.6.1, as the difference of total energies with and without a core hole, corrected on a surface for the hole's periodic images. Each functional takes the same structure, which r²SCAN+rVV10 in our DFT code relaxed, mostly from a learned potential's proposal. Each element's binding energies are tied to one measured line, so the functionals' agreement on their size shows little, and it's their changes between members that test them. The runs have a frozen core, and on our test molecules r²SCAN's 2p shifts of Al, Si, P and S were on average 6 to 7% larger than all-electron PySCF's, by up to 0.6 eV, and some metals' were off by as large a share or more. A small shift whose initial- and final-state parts nearly cancel can be off by a larger one. A member with unlike atoms of an element gives the sort that its note names. Unless the quantity names an element, that atom can be of another element from one member to the next, as the one that binds comes first. Outside metals each face has its own zero, its vacuum level, so a change of binding energy between faces includes that of their potentials, and spectra wouldn't show it as it stands. Members can differ in their site and coverage, and their own records have the known errors."], "members": [{"member": "GaMe3", "note": "1s of C in CH3, bonded to 3 H, and to Zn of the surface; its sort is unchecked against measurements", "r²SCAN": 289.9, "HSE06": 289.94, "PBEsol": 289.93}, {"member": "InMe3", "note": "1s of C in CH3, bonded to 3 H, and to Zn of the surface; its sort is unchecked against measurements", "r²SCAN": 289.89, "HSE06": 289.96, "PBEsol": 289.89}], "agreement": {"margin": 0.1, "all methods": {"on_each_member's_sign": {"agree": 2, "disagree": 0}, "on_each_pair's_order": {"agree": 0, "disagree": 0, "too_close_to_tell": 1}}, "HSE06 against r²SCAN": {"on_each_member's_sign": {"agree": 2, "disagree": 0}, "on_each_pair's_order": {"agree": 0, "disagree": 0, "too_close_to_tell": 1}, "mean_difference": 0.055, "mean_absolute_difference_as_percent_of_the_mean_size": 0.0, "mean_absolute_difference_in_changes_between_members_as_percent_of_their_mean_size": null}, "PBEsol against r²SCAN": {"on_each_member's_sign": {"agree": 2, "disagree": 0}, "on_each_pair's_order": {"agree": 0, "disagree": 0, "too_close_to_tell": 1}, "mean_difference": 0.015, "mean_absolute_difference_as_percent_of_the_mean_size": 0.0, "mean_absolute_difference_in_changes_between_members_as_percent_of_their_mean_size": null}}}, {"quantity": "shift from the substrate's own line, of a surface atom that the species has changed, in eV", "methods_and_checks": ["Plane-wave PAW DFT in VASP 6.6.1, as the difference of total energies with and without a core hole, corrected on a surface for the hole's periodic images. Each functional takes the same structure, which r²SCAN+rVV10 in our DFT code relaxed, mostly from a learned potential's proposal. Each element's binding energies are tied to one measured line, so the functionals' agreement on their size shows little, and it's their changes between members that test them. The runs have a frozen core, and on our test molecules r²SCAN's 2p shifts of Al, Si, P and S were on average 6 to 7% larger than all-electron PySCF's, by up to 0.6 eV, and some metals' were off by as large a share or more. A small shift whose initial- and final-state parts nearly cancel can be off by a larger one. A member with unlike atoms of an element gives the sort that its note names. Unless the quantity names an element, that atom can be of another element from one member to the next, as the one that binds comes first. Outside metals each face has its own zero, its vacuum level, so a change of binding energy between faces includes that of their potentials, and spectra wouldn't show it as it stands. Members can differ in their site and coverage, and their own records have the known errors."], "members": [{"member": "GaMe3", "note": "1s of surface O bonded to 3 Zn, and to Ga of the species; its sort is unchecked against measurements", "r²SCAN": 0.31, "HSE06": 0.3, "PBEsol": 0.3}, {"member": "InMe3", "note": "1s of surface O bonded to 3 Zn, and to In of the species; its sort is unchecked against measurements", "r²SCAN": -0.13, "HSE06": -0.14, "PBEsol": -0.11}], "agreement": {"margin": 0.1, "all methods": {"on_each_member's_sign": {"agree": 2, "disagree": 0}, "on_each_pair's_order": {"agree": 1, "disagree": 0}}, "HSE06 against r²SCAN": {"on_each_member's_sign": {"agree": 2, "disagree": 0}, "on_each_pair's_order": {"agree": 1, "disagree": 0}, "mean_difference": -0.01, "mean_absolute_difference_as_percent_of_the_mean_size": 4.5, "mean_absolute_difference_in_changes_between_members_as_percent_of_their_mean_size": 0.0}, "PBEsol against r²SCAN": {"on_each_member's_sign": {"agree": 2, "disagree": 0}, "on_each_pair's_order": {"agree": 1, "disagree": 0}, "mean_difference": 0.005, "mean_absolute_difference_as_percent_of_the_mean_size": 6.8, "mean_absolute_difference_in_changes_between_members_as_percent_of_their_mean_size": 6.8}}}]}